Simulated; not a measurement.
{"formula": "ZnAlF5", "space_group": "C2/c", "property": "band gap under pressure", "method": {"name": "r²SCAN, from cells of slightly less and more volume with the shape and atoms relaxed, at 0 K", "program": "dft", "known_error": "In our tests of r²SCAN on nine mostly stiff crystals without moments, the gap's dE/d ln V was on average 1.0 eV from the measured one and its dE/dP 7 meV per GPa, though a soft crystal's error per GPa can be many times that."}, "notes": ["The remaining notes are on the crystal's structure and ground state.", "The gap of a halide in r²SCAN is typically 25 to 35% too narrow, by our tests."], "caution": "Some of these results are doubtful; see the notes after them.", "structure": {"cell": {"a": 8.154, "b": 6.136, "c": 7.081, "beta": 115.64}, "sites": [["Zn", "4e", 0, 0.5063, 0.25], ["Al", "4a", 0, 0, 0], ["F", "4e", 0, 0.9592, 0.25], ["F", "8f", 0.0154, 0.2931, 0.4834], ["F", "8f", 0.2423, 0.0264, 0.1237]], "relaxed_in": "r²SCAN", "starting_structure": "a calculated one from the Alexandria database"}, "values": {"gap_slope_with_pressure_meV_per_GPa": 72.6, "gap_slope_with_log_volume_eV": -4.91, "least_direct_gap_slope_with_log_volume_eV": null, "hydrostatic_bulk_modulus_GPa": 67.7}, "ground_state": {"method": "r²SCAN", "program": "dft", "energy_above_hull_meV_per_atom": 43, "band_gap_eV": 6.23, "magnetic_order": "none"}, "notes_on_the_results": {"notes": ["With 2% less and more volume (steps of 0.02 in ln V), and the shape and atoms relaxed, the pressure changes by +1.16 and −1.54 GPa, which is a bulk modulus of 67.7 GPa. Each 1% of volume changes a by 0.23%, b by 0.61% and c by 0.19%, and the angles too.", "The r²SCAN gap changes by +103 meV when squeezed and by −94 meV when stretched, so dE/d ln V is −4.91 eV and dE/dP is 72.6 meV per GPa.", "The least direct gap changes by +63 meV when squeezed and by −55 meV when stretched. Those make no single slope. The squeezed side alone gives a dE/d ln V of −3.16 eV and the stretched side −2.75, and neither counts as a result.", "Its elastic constants didn't settle whether the structure is mechanically stable, and these results are for it with its symmetry kept."]}, "run_times": {"this_property": ["r²SCAN relaxation in a fixed cell, 9 runs (14 atoms, 240 k-points): from 6 s (1 step) to 39 s (5 steps) on 16 vCPUs, summing to 2.3 min.", "r²SCAN single point with band energies, 3 runs (14 atoms, 60 k-points): from 13 s (bands at 42 k-points) to 19 s (bands at 43 k-points) on 4 vCPUs (Intel Xeon), summing to 46 s.", "Together these used 40 vCPU-minutes."]}}